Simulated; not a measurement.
{"material": "amorphous SiO₂/largely crystalline HfO₂ with an oxide layer of 75% Be and 25% Li", "family": "dipole layers between amorphous silica and largely crystalline hafnia", "design": {"dopant": "Li", "codopant": "Be", "share": 75}, "added_cations_1e14_per_cm2": {"Be": 5.44, "Li": 1.81}, "method": "Learned potentials made this structure. NEP89 quenched the two films, and PET-MAD relaxed them, and then, with every mass set to 25 u, melted the middle of the stack at 5000 K, held it at 3200 K for 4.5 ps, cooled it to 1400 K in 9 ps and then to 100 K, and relaxed it. r²SCAN at 500 eV (PAW, Γ point, dipole correction) then relaxed it for up to 12 steps, towards 0.12 eV/Å. Atoms tagged 0 stayed where the potentials put them, and those tagged 2 moved as one body. The undoped stacks' and crystalline oxides' values were calculated beforehand in the DFT code, with the same PAW files. A threshold shift is the vacuum step of a blank, which is the same stack with a layer of HfO₂, less this stack's.", "check_against_measurements": "This method missed its check: for six elements, differences between mean shifts were 0.32 V off, where 0.25 was allowed and predicting no change gives 0.44. That supports a large change's direction, and not its size. The other quantities are unchecked. No measured shift was compared for Be. No measured shift was compared for Li.", "limits": "There is no silicon channel, gate metal or fixed charge, and the layer was put at the interface by hand. The potentials have no explicit long-range electrostatics. PET-MAD's energies favour large dipoles more than r²SCAN's do, so it probably exaggerates differences between layers. The slab's free faces can set its gap. The melt's height is fixed by an assumed volume for each oxide, which the added thickness mostly repeats.", "note": "This is one small glass. Its step scatters from glass to glass by 0.6 to 1.2 V, depending on the layer, so only the mean of many is a prediction. A state's shares are as the DFT code divides it among the atoms, and another division would give other shares.", "zero_of_the_shifts": "The blank only adds HfO₂ to HfO₂, which should shift nothing, yet its vacuum step lies 0.26 ± 0.05 V from that of the stack with no layer, for an unknown cause. So the zero of these shifts is unsure by about that much, and those from the blank were mostly more negative than the measured ones. This layer's mean shift is negative from the blank and positive from the stack with no layer, so the calculation doesn't show which way it moves a threshold.", "threshold_shift_of_all_cells_V": {"mean": -0.21, "standard_error": 0.079, "cells": 128, "mean_from_the_stack_with_no_layer": 0.055}, "r2SCAN": {"vacuum_step_hafnia_less_silica_eV": -1.074, "slab_gap_eV": 4.228, "highest_filled_state_shares": {"Si": 0.04, "O": 0.95, "Hf": 0.01, "Be": 0.0, "Li": 0.0}, "lowest_empty_state_shares": {"Si": 0.0, "O": 0.39, "Hf": 0.6, "Be": 0.0, "Li": 0.0}, "threshold_shift_V": -0.758, "largest_force_left_eV_per_angstrom": 0.051, "dopants": {"Be": {"effective_coordination_number": 3.25, "oxygen_bond_angstrom": 1.569, "share_of_its_oxygens_on_Si": 0.18, "share_of_its_oxygens_on_Hf": 0.82}, "Li": {"effective_coordination_number": 3.46, "oxygen_bond_angstrom": 2.019, "share_of_its_oxygens_on_Si": 0.62, "share_of_its_oxygens_on_Hf": 0.62}}, "Si_O_Si_bridges": 41, "oxygens_on_one_Si": 14, "O_O_bonds": 0}, "structure_from_the_learned_potentials": {"cell_angstrom": [10.5, 10.5, 28.0], "elements": "Si O O O O Si O Si O O O O O O O O Si O O O O Si Si O Si Si Si Si O O O O O O O O O Si O O O Si Si O O O Si O Si Si Si Si O O Si O O O O O O O Si Si O O Si Si O Si O O Hf O O O Hf O O Hf O Hf Hf Hf O O O Hf Hf Hf O O O O O O O O O O O Hf O Hf Hf O O O Hf Hf O Hf O Hf O O O O O Hf Hf O O O O O Hf O O O O Hf Hf O Hf O O O O O O O Hf Hf O O Be Be O Be Be Be Li Li O O Be O O", "tags": "111110011001101000000000011101110111111111001001100110110110101100000001212111111121211212121212122122221121111111212222212221112212211122221222111111111111111", "positions_angstrom": [[2.773, 10.405, 11.308], [6.017, 4.864, 11.803], [10.008, 0.166, 11.957], [2.752, 8.974, 11.94], [4.137, 0.267, 10.464], [8.188, 0.898, 6.99], [1.486, 5.811, 5.341], [4.121, 1.397, 13.404], [2.509, 6.323, 12.322], [5.612, 6.841, 7.338], [10.018, 4.666, 8.6], [8.524, 2.356, 11.558], [2.327, 4.622, 14.367], [2.063, 1.444, 7.961], [8.658, 9.034, 10.6], [3.98, 1.221, 6.012], [5.26, 0.381, 6.583], [0.76, 6.857, 7.656], [5.217, 0.581, 8.184], [10.128, 4.132, 6.094], [8.543, 2.496, 7.317], [6.962, 6.324, 8.136], [1.515, 7.2, 6.25], [6.756, 0.891, 6.178], [4.861, 9.972, 9.292], [2.928, 5.809, 10.835], [9.953, 1.684, 11.306], [10.405, 0.939, 15.353], [9.312, 0.175, 6.016], [5.327, 2.04, 12.506], [6.713, 6.685, 13.376], [3.838, 4.4, 10.56], [3.102, 7.544, 6.464], [5.44, 7.548, 16.711], [4.393, 10.454, 14.0], [2.858, 1.196, 12.328], [6.231, 9.385, 9.887], [0.127, 2.831, 13.809], [1.677, 10.435, 10.13], [10.405, 1.615, 9.699], [6.35, 5.426, 9.35], [3.724, 4.083, 14.909], [1.259, 4.335, 6.055], [4.125, 8.691, 8.599], [1.621, 5.777, 9.91], [7.865, 5.227, 7.271], [2.407, 1.551, 6.331], [8.788, 8.445, 13.185], [7.648, 7.776, 14.153], [0.943, 5.465, 8.478], [9.067, 4.085, 7.35], [7.717, 9.159, 9.315], [6.808, 1.72, 15.096], [0.387, 9.993, 7.88], [8.7, 9.681, 12.103], [1.035, 2.174, 15.094], [1.448, 0.438, 5.635], [7.317, 4.004, 13.835], [4.912, 4.968, 14.258], [7.754, 7.709, 8.569], [0.513, 2.576, 12.254], [8.077, 10.421, 8.335], [6.286, 5.125, 13.38], [5.254, 5.364, 10.515], [0.643, 8.482, 5.698], [5.111, 9.277, 6.259], [0.287, 9.986, 6.257], [4.492, 8.036, 7.142], [2.027, 2.975, 5.597], [0.948, 0.635, 8.882], [1.867, 4.512, 7.558], [4.288, 6.699, 10.526], [8.483, 9.738, 21.12], [10.146, 4.305, 14.124], [4.602, 9.731, 22.606], [8.58, 2.715, 18.941], [1.466, 8.322, 15.504], [1.917, 0.898, 17.497], [6.083, 9.43, 18.888], [10.089, 5.636, 15.583], [6.63, 8.856, 14.77], [4.614, 7.836, 18.527], [0.648, 0.976, 22.217], [4.72, 9.037, 15.353], [7.368, 0.989, 20.837], [8.051, 8.304, 17.488], [8.87, 9.912, 19.048], [5.899, 0.984, 22.231], [7.185, 6.369, 17.227], [3.24, 6.222, 21.126], [6.098, 4.727, 16.866], [1.793, 9.724, 22.645], [6.06, 6.298, 18.887], [4.602, 6.225, 22.608], [3.506, 6.175, 18.923], [1.794, 6.221, 22.645], [2.954, 8.792, 16.799], [7.047, 6.237, 22.659], [1.797, 2.722, 22.644], [0.853, 9.438, 18.477], [4.652, 4.481, 20.643], [0.65, 7.974, 22.222], [4.648, 0.979, 20.645], [0.649, 4.474, 22.221], [2.066, 2.886, 17.358], [7.442, 0.054, 12.549], [4.605, 2.733, 22.6], [8.657, 4.789, 16.839], [0.006, 0.793, 18.599], [9.782, 8.088, 18.472], [8.962, 6.204, 18.934], [5.13, 0.647, 18.578], [8.379, 6.815, 15.282], [9.779, 4.29, 18.479], [9.895, 0.988, 20.633], [0.703, 4.516, 17.009], [9.899, 7.982, 20.638], [4.652, 7.973, 20.648], [9.852, 9.737, 22.591], [5.899, 4.484, 22.233], [8.485, 6.237, 21.126], [0.493, 9.978, 15.046], [7.37, 7.985, 20.84], [7.048, 2.735, 22.653], [7.045, 9.735, 22.65], [3.526, 9.762, 19.001], [4.842, 4.486, 18.398], [0.259, 7.313, 16.831], [2.121, 0.974, 20.829], [9.854, 6.232, 22.599], [0.645, 2.748, 18.802], [8.483, 2.738, 21.122], [3.238, 9.725, 21.128], [4.973, 0.195, 16.587], [7.258, 1.95, 13.159], [0.831, 6.774, 14.355], [9.897, 4.486, 20.637], [2.126, 7.972, 20.836], [7.37, 4.49, 20.842], [2.122, 4.473, 20.831], [3.364, 2.927, 18.886], [9.856, 2.734, 22.593], [5.901, 7.981, 22.235], [3.238, 2.725, 21.123], [3.792, 2.497, 14.547], [9.441, 1.672, 14.191], [6.392, 0.846, 16.198], [7.5, 9.674, 18.155], [3.194, 7.981, 14.358], [1.832, 5.823, 13.65], [7.315, 2.131, 18.317], [2.947, 7.833, 12.833], [4.212, 2.383, 10.954], [7.13, 3.588, 15.683], [7.133, 0.747, 17.615], [3.617, 4.066, 16.568], [2.338, 9.857, 17.91], [9.725, 1.038, 16.792], [5.896, 2.625, 18.617]]}, "structure_after_r2SCAN": {"cell_angstrom": [10.5, 10.5, 28.0], "elements": "Si O O O O Si O Si O O O O O O O O Si O O O O Si Si O Si Si Si Si O O O O O O O O O Si O O O Si Si O O O Si O Si Si Si Si O O Si O O O O O O O Si Si O O Si Si O Si O O Hf O O O Hf O O Hf O Hf Hf Hf O O O Hf Hf Hf O O O O O O O O O O O Hf O Hf Hf O O O Hf Hf O Hf O Hf O O O O O Hf Hf O O O O O Hf O O O O Hf Hf O Hf O O O O O O O Hf Hf O O Be Be O Be Be Be Li Li O O Be O O", "tags": "111110011001101000000000011101110111111111001001100110110110101100000001212111111121211212121212122122221121111111212222212221112212211122221222111111111111111", "positions_angstrom": [[2.776, 10.357, 11.314], [6.025, 4.728, 11.761], [10.058, 0.086, 11.928], [2.752, 8.901, 11.893], [4.134, 0.248, 10.471], [8.188, 0.898, 6.99], [1.486, 5.811, 5.341], [4.188, 1.284, 13.415], [2.547, 6.253, 12.3], [5.612, 6.841, 7.338], [10.018, 4.666, 8.6], [8.556, 2.276, 11.564], [2.418, 4.432, 14.228], [2.063, 1.444, 7.961], [8.682, 8.988, 10.57], [3.98, 1.221, 6.012], [5.26, 0.381, 6.583], [0.76, 6.857, 7.656], [5.217, 0.581, 8.184], [10.128, 4.132, 6.094], [8.543, 2.496, 7.317], [6.962, 6.324, 8.136], [1.515, 7.2, 6.25], [6.756, 0.891, 6.178], [4.861, 9.972, 9.292], [2.962, 5.768, 10.808], [9.982, 1.615, 11.301], [10.495, 0.814, 15.324], [9.312, 0.175, 6.016], [5.378, 1.944, 12.509], [6.814, 6.544, 13.289], [3.851, 4.357, 10.504], [3.102, 7.544, 6.464], [5.524, 7.437, 16.689], [4.491, 10.334, 13.968], [2.891, 1.11, 12.38], [6.236, 9.391, 9.887], [0.216, 2.713, 13.794], [1.691, 10.442, 10.128], [10.397, 1.597, 9.686], [6.368, 5.401, 9.336], [3.799, 3.959, 14.874], [1.259, 4.335, 6.055], [4.125, 8.691, 8.599], [1.649, 5.774, 9.894], [7.865, 5.227, 7.271], [2.407, 1.551, 6.331], [8.861, 8.329, 13.132], [7.728, 7.632, 14.092], [0.943, 5.465, 8.478], [9.067, 4.085, 7.35], [7.718, 9.158, 9.31], [6.901, 1.608, 15.1], [0.387, 9.993, 7.88], [8.758, 9.592, 12.084], [1.132, 2.041, 15.06], [1.448, 0.438, 5.635], [7.384, 3.888, 13.795], [4.988, 4.853, 14.229], [7.754, 7.709, 8.569], [0.568, 2.483, 12.228], [8.077, 10.421, 8.335], [6.347, 4.996, 13.328], [5.276, 5.304, 10.497], [0.643, 8.482, 5.698], [5.111, 9.277, 6.259], [0.287, 9.986, 6.257], [4.492, 8.036, 7.142], [2.027, 2.975, 5.597], [0.948, 0.635, 8.882], [1.867, 4.512, 7.558], [4.333, 6.655, 10.531], [8.596, 9.619, 21.095], [10.223, 4.179, 14.124], [4.716, 9.612, 22.581], [8.684, 2.585, 18.91], [1.551, 8.197, 15.497], [2.028, 0.783, 17.474], [6.188, 9.306, 18.867], [10.167, 5.517, 15.569], [6.699, 8.7, 14.709], [4.702, 7.726, 18.502], [0.762, 0.858, 22.192], [4.804, 8.918, 15.321], [7.481, 0.87, 20.812], [8.151, 8.187, 17.457], [8.965, 9.798, 19.021], [6.013, 0.865, 22.206], [7.265, 6.259, 17.203], [3.354, 6.103, 21.101], [6.172, 4.62, 16.827], [1.907, 9.605, 22.619], [6.155, 6.182, 18.857], [4.716, 6.107, 22.583], [3.597, 6.066, 18.9], [1.908, 6.103, 22.62], [3.038, 8.674, 16.774], [7.161, 6.119, 22.633], [1.911, 2.604, 22.619], [0.949, 9.322, 18.446], [4.766, 4.363, 20.618], [0.764, 7.856, 22.196], [4.762, 0.86, 20.62], [0.763, 4.356, 22.195], [2.157, 2.77, 17.328], [7.501, -0.05, 12.551], [4.719, 2.615, 22.574], [8.735, 4.677, 16.83], [0.105, 0.682, 18.578], [9.876, 7.967, 18.446], [9.072, 6.092, 18.917], [5.238, 0.524, 18.557], [8.454, 6.687, 15.229], [9.872, 4.174, 18.452], [10.009, 0.87, 20.608], [0.784, 4.402, 16.976], [10.013, 7.864, 20.612], [4.766, 7.855, 20.623], [9.966, 9.619, 22.566], [6.013, 4.365, 22.208], [8.599, 6.119, 21.101], [0.576, 9.847, 15.021], [7.484, 7.867, 20.815], [7.162, 2.617, 22.628], [7.159, 9.617, 22.625], [3.625, 9.652, 18.967], [4.932, 4.371, 18.363], [0.337, 7.192, 16.808], [2.235, 0.856, 20.804], [9.967, 6.114, 22.574], [0.743, 2.631, 18.765], [8.597, 2.62, 21.097], [3.352, 9.606, 21.102], [5.082, 0.053, 16.561], [7.31, 1.838, 13.164], [0.942, 6.629, 14.359], [10.011, 4.367, 20.612], [2.24, 7.854, 20.811], [7.484, 4.372, 20.817], [2.236, 4.355, 20.806], [3.463, 2.824, 18.848], [9.969, 2.615, 22.568], [6.015, 7.863, 22.21], [3.352, 2.607, 21.097], [3.904, 2.357, 14.599], [9.525, 1.553, 14.171], [6.495, 0.716, 16.194], [7.602, 9.551, 18.137], [3.261, 7.895, 14.315], [1.905, 5.682, 13.612], [7.416, 2.012, 18.287], [2.967, 7.768, 12.803], [4.253, 2.34, 10.981], [7.203, 3.48, 15.659], [7.238, 0.623, 17.597], [3.664, 4.012, 16.526], [2.428, 9.747, 17.882], [9.83, 0.926, 16.768], [6.0, 2.51, 18.582]]}, "run_times": ["melt and quench of 2 cells with the learned potential PET-MAD, 64 runs (159 atoms): 2,230 to 5,603 s each on 4 vCPUs (AMD EPYC, Intel Xeon).", "r²SCAN relaxation, 128 runs (159 atoms): 107 to 1,411 s each on 16 vCPUs (AMD EPYC, Intel Xeon).", "HSE06 single point, 4 runs (159 atoms): 487 to 757 s each on 16 vCPUs (AMD EPYC, Intel Xeon)."]}